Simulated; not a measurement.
{"formula": "Pd2Pt4Cu3", "space_group": "P3m1", "property": "optical response and colour of a metal", "method": {"name": "r²SCAN", "program": "dft", "known_error": "In our tests on 21 metals, its reflectance near 633 nm missed the measured one by 4 percentage points in the median, but by 19 to 28 in copper, TiN and AuAl₂, and in an earlier test by 38 in VN."}, "notes": ["The spectrum is that of independent particles, without local fields or spin–orbit coupling. The free electrons' damping isn't calculated, but taken as 0.1 eV. The transitions between bands are smeared by 0.1 eV, and their lifetimes, which would smooth peaks and dips, are left out.", "A reflectance is a flat surface's at normal incidence, and the colour is that of its mirror reflection in daylight. They and ε are means over polarisations. The film is free-standing and has that mean ε, and the sunlight is AM1.5G. The sphere is far smaller than the wavelength, and a value for a range is a mean over photon energy.", "r²SCAN puts the filled d bands of Cu too high, so any transitions from them begin too low, in a true metal by some tenths of an eV.", "The lowest plasmon is taken as the first energy at which ε₁ rises through zero with an ε₂ under 2, or under 5 if that zero is sharp."], "structure": {"cell": {"a": 2.705, "c": 20.297}, "sites": [["Pd", "1a", 0, 0, 0], ["Pd", "1a", 0, 0, 0.2071], ["Pt", "1a", 0, 0, 0.3394], ["Pt", "1a", 0, 0, 0.5491], ["Pt", "1b", "1/3", "2/3", 0.6708], ["Pt", "1b", "1/3", "2/3", 0.8812], ["Cu", "1a", 0, 0, 0.776], ["Cu", "1b", "1/3", "2/3", 0.1036], ["Cu", "1b", "1/3", "2/3", 0.4441]], "relaxed_in": "r²SCAN", "starting_structure": "a calculated one from the Alexandria database"}, "values": {"unscreened_plasma_energy_of_free_electrons_eV": 6.76, "least_unscreened_plasma_energy_over_polarisations_eV": 4.11, "polarisation_of_plasmon_and_onset": "across c", "lowest_plasmon_eV": null, "interband_onset_eV": null, "reflectance_percent": {"450 nm": 62, "550 nm": 67, "633 nm": 70, "650 nm": 70}, "permittivity_at_633_nm": {"ε1": -14, "ε2": 17}, "interband_ε2": {"0.5 eV": 115, "0.75 eV": 55, "1 eV": 33, "1.25 eV": 25, "1.5 eV": 22, "2 eV": 17, "3 eV": 11, "5 eV": 4.9}, "plasmonic_quality_−ε1/ε2_at_633_nm": 0.79, "colour_CIELAB": {"L*": 85, "a*": 1, "b*": 4, "C*": 4}, "sunlight_absorbed_by_an_opaque_piece_percent": 26, "daylight_through_a_10_nm_film_percent": 25, "width_of_hyperbolic_range_eV": 0.0, "absorption_of_a_small_sphere_in_water_um2_per_um3": {"400 to 700 nm": 17, "700 to 1350 nm": 3.1}, "mean_interband_ε2_from_800_to_2500_nm": 43}, "ground_state": {"method": "r²SCAN", "program": "dft", "energy_above_hull_meV_per_atom": 76, "magnetic_order": "none"}, "notes_on_the_results": {"notes": ["The free electrons' plasma energy is 6.76 eV (7.8 across c and 4.1 along c). The plasmon is given for light polarised across c, where the crystal conducts best. That polarisation's ε₁ first rises through zero at 6.42 eV, but with an ε₂ of 3.9 that is too damped to count as a plasmon. With such a loss a zero counts only if its width is under a fifth of its energy, and this one's width is more than that energy. That polarisation has no plasmon up to 24 eV.", "For light polarised across c, the ε₂ of the transitions between bands is already over 1 at 0.3 eV, the lowest energy that is looked at, so no onset is given.", "At 633 nm, depending on the polarisation, it reflects 72% across c and 65% along c, a contrast of 7 points.", "The absorption of a small sphere of it in water has no strong, clear peak between 0.5 and 5 eV, but rises to 95 μm² per μm³ by 5 eV. The sphere's plasmon needs ε₁ near −3.5 and a small ε₂.", "From 6.43 eV to 6.95 eV, ε₁ is negative for one polarisation and positive for another. But to count as hyperbolic it has to be larger in size than ε₂ in both, and no such range is 0.05 eV wide. Within that stretch it comes nearest at 6.68 eV, where ε is 0.21 + 3.9i across c and −0.36 + 3.4i along c."]}, "run_times": {"this_property": ["r²SCAN single point with independent-particle optics (9 atoms, 576 k-points, 160 bands, k·p interpolation between the k-points): 4.1 min on 4 vCPUs (Intel Xeon)."]}}